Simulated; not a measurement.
{"reaction": "AlMe2(tBu) → AlHMe2 + Me2C=CH2", "what": "β-Hydride elimination from tBu in (tert-butyl)dimethylaluminium, in the gas", "ligands": {"Me": "methyl", "tBu": "tert-butyl"}, "about": "Each species is calculated as one uncharged molecule in vacuum, in its lowest form found, whatever its form in a real solid, liquid or vapour. Molecules are chosen to fill series, and some have never been made.", "series": ["β-Hydride elimination from tBu in MMe2(tBu), in the gas", "β-Hydride elimination from X in AlMe2X, in the gas", "β-Hydride elimination from tBu in Al(tBu)Z2, in the gas"], "method": {"program": "Our DFT code, in Gaussian basis sets, with all electrons and scalar relativity (X2C).", "structures": "Shapes, conformers and spins were searched with the learned potential OrbMol-v2. The lowest few of each spin were then relaxed in PBE0-D3(BJ), which also gave the harmonic vibrations. That used x2c-TZVPPall on C and H, and the energies' basis on other atoms.", "energies": "Single points on those structures, each with a search for lower electronic states, in x2c-TZVPPall (quadruple zeta from K on) with added diffuse functions, and with no counterpoise correction. Open shells are unrestricted, and so is a singlet where that lowers it. Each species has the spin that is lowest in ωB97M-V, which is the main method. ωB97M(2) is a double hybrid.", "CCSD(T)": "On restricted Hartree–Fock orbitals, in x2c-TZVPPall, plus MP2's change on going to x2c-QZVPPall with added diffuse functions. Hf to Hg instead have cc-pwCVTZ-PP and cc-pwCVQZ-PP, with core potentials. The valence is correlated, with any shells just under it, and the rest is frozen. It isn't extrapolated to a complete basis.", "ωB97M-V in PySCF": "A repeat in a second code, PySCF, on the same structures, in def2-TZVPPD, which has core potentials beyond Kr and otherwise no relativity.", "thermal_terms": "An ideal gas at 1 bar, of rigid rotors with PBE0-D3(BJ)'s unscaled harmonic vibrations. The entropy of modes under about 100 cm⁻¹ is damped by Grimme's formula. Only one conformer counts, so entropies and free energies of floppy molecules are rough. All the methods share these terms, and the spin–orbit shift.", "charges_and_bond_orders": "Intrinsic charges and spin populations come from our DFT code's own form of intrinsic atomic orbitals, and bond orders are Wiberg–Mayer indices in similar orbitals.", "spin_orbit_coupling": "Only degenerate radicals' first-order lowering is counted, from their PBE0 orbitals, or for a free atom from our DFT code's built-in PBE atom."}, "check_against_measurements": "This kind of step is unchecked, as the check had no such case. On 16 measured enthalpies of reductive elimination (of H2, CH4, SiH4 or a halogen, mostly from groups 13 and 14), ωB97M-V is off by a mean of 11 kJ/mol (3.7%), and passes the marks that were set beforehand.", "check_of_the_search": "Of 139 random reactions that were searched again, with 2.5 times the effort and other random starts, 0 of 263 species and 2 of 32 saddles came out over 4 kJ/mol lower. The largest fall in a barrier was 41 kJ/mol (13%). The reaction enthalpies moved by a mean of 0.1 kJ/mol (0.04%). That leaves out 1 whose repeat hadn't ended.", "products_less_reactants": {"enthalpy_at_298_K_kJ_per_mol": {"ωB97M-V": 87.7, "PBE0-D3(BJ)": 96.4, "r²SCAN-D4": 88.5, "ωB97M(2)": 87.4, "CCSD(T)": 84.6, "ωB97M-V in PySCF": 88.1}, "agreement": "The 6 values agree on its sign. They span 12 kJ/mol, or 13% of ωB97M-V's.", "its_parts_kJ_per_mol": {"ωB97M-V electronic energy": 102.9, "spin–orbit shift": 0.0, "PBE0-D3(BJ) zero-point energy": -15.9, "heating to 298 K": 0.7}, "PBE0-D3(BJ)_entropy_at_298_K_J_per_mol_K": 160, "ωB97M-V_Gibbs_energy_at_1_bar_kJ_per_mol": {"298 K": 40, "500 K": 6, "700 K": -28}, "D3(BJ)_dispersion's_part_of_PBE0's_value_kJ_per_mol": 15.0}, "barrier": {"path": "One step, in the reactant's spin, in which a hydrogen moves from the ligand's β carbon to the centre, through a four-membered ring. No other mechanism was searched, and one may be faster.", "search": "It's the lowest found in 16 tries with the learned potential OrbMol-v2, refined in PBE0-D3(BJ). Only the potential's own saddle, which lies close by, was followed downhill to both sides.", "check_against_measurements": "A check on 9 measured activation energies (of β-hydride elimination from alkyls of B, Al and Ga, and of the decay of SiH4, Si2H6 and GeH4) missed its marks, as only 5 gave a saddle in PBE0. With ωB97M-V added for such saddles, 9 of the same cases give one, and ωB97M-V is off by a mean of 10 kJ/mol (6.3%), and most on Si2H6, whose saddle lies under its products. Its changes between like molecules are 83% off, and too few are clear for a verdict.", "from_the_separate_reactants_to_the_saddle_without_tunnelling": {"enthalpy_at_298_K_kJ_per_mol": {"ωB97M-V": 127.2, "PBE0-D3(BJ)": 117.4, "r²SCAN-D4": 106.7, "ωB97M(2)": 132.0, "CCSD(T)": 129.7, "ωB97M-V in PySCF": 127.1}, "agreement": "The 6 values agree on its sign. They span 25 kJ/mol, or 20% of ωB97M-V's.", "its_parts_kJ_per_mol": {"ωB97M-V electronic energy": 137.9, "spin–orbit shift": 0.0, "PBE0-D3(BJ) zero-point energy": -7.8, "heating to 298 K": -2.9}, "PBE0-D3(BJ)_entropy_at_298_K_J_per_mol_K": -25, "ωB97M-V_Gibbs_energy_at_1_bar_kJ_per_mol": {"298 K": 135, "500 K": 138, "700 K": 140}, "D3(BJ)_dispersion's_part_of_PBE0's_value_kJ_per_mol": -1.8}, "saddle_in_PBE0-D3(BJ)": {"imaginary_wavenumber_cm⁻¹": 756, "breaking": [{"bond": "C–H", "length_Å": 1.664, "order": 0.32}, {"bond": "Al–C", "length_Å": 2.156, "order": 0.41}], "forming": [{"bond": "Al–H", "length_Å": 1.678, "order": 0.49}], "moving_hydrogen's_intrinsic_charge_e": -0.13, "centre's_intrinsic_charge_e": 0.97, "atoms_Å": "Al 0.000 0.000 0.000; C 0.580 1.182 1.453; H 0.144 2.180 1.374; H 1.667 1.300 1.445; H 0.304 0.778 2.431; C 0.730 -1.768 -0.432; H 0.460 -2.509 0.326; H 0.373 -2.139 -1.396; H 1.822 -1.735 -0.479; C -1.823 0.641 -1.152; C -2.153 -0.104 -0.009; C -2.601 -1.538 -0.170; C -2.711 0.612 1.198; H -1.877 0.181 -2.133; H -0.198 0.890 -1.409; H -1.957 1.717 -1.156; H -2.177 -2.002 -1.061; H -2.317 -2.155 0.686; H -3.693 -1.589 -0.252; H -2.432 0.120 2.133; H -2.366 1.645 1.258; H -3.807 0.626 1.160"}}, "rates": {"method": "Transition-state theory for this one path, with no tunnelling or recrossing. It's capped where the step or its reverse would outrun the collisions of hard spheres 5 Å across. It's the forward rate alone, in the high-pressure limit, so a small molecule at a reactor's pressure can be far slower, and a surface far faster. The rates aren't checked against measurements, and an error of 10 kJ/mol changes one 8-fold at 300 °C. The methods share their entropies, whose error can be tenfold too, and isn't in the spread.", "200 °C": {"log10_of_the_rate_per_s": {"ωB97M-V": -2.2, "PBE0-D3(BJ)": -1.1, "r²SCAN-D4": 0.1, "ωB97M(2)": -2.7, "CCSD(T)": -2.4}, "spread_across_methods_in_powers_of_ten": 2.8, "in_ωB97M-V": {"set_by": "the saddle", "ΔH_kJ_per_mol": 126, "log10_of_the_prefactor_of_exp(−ΔH/RT)_per_s": 11.8}}, "300 °C": {"log10_of_the_rate_per_s": {"ωB97M-V": 0.4, "PBE0-D3(BJ)": 1.3, "r²SCAN-D4": 2.3, "ωB97M(2)": 0.0, "CCSD(T)": 0.2}, "spread_across_methods_in_powers_of_ten": 2.3, "in_ωB97M-V": {"set_by": "the saddle", "ΔH_kJ_per_mol": 126, "log10_of_the_prefactor_of_exp(−ΔH/RT)_per_s": 11.9}}, "400 °C": {"log10_of_the_rate_per_s": {"ωB97M-V": 2.3, "PBE0-D3(BJ)": 3.0, "r²SCAN-D4": 3.9, "ωB97M(2)": 1.9, "CCSD(T)": 2.1}, "spread_across_methods_in_powers_of_ten": 2.0, "in_ωB97M-V": {"set_by": "the saddle", "ΔH_kJ_per_mol": 125, "log10_of_the_prefactor_of_exp(−ΔH/RT)_per_s": 12.0}}}, "species": [{"species": "AlMe2(tBu)", "name": "(tert-butyl)dimethylaluminium", "formula": "C6H15Al", "spin": "singlet", "starts_relaxed": {"by the learned potential": 24, "by DFT, until clearly higher": 2}, "in_PBE0-D3(BJ)": {"bonds_to_the_centre": [{"ligand": "Me", "count": 2, "distances_Å": {"Al–C": 1.959}, "bond_order": 0.83, "relaxed_force_constant_N_per_m": 223, "ligand's_intrinsic_charge_e": -0.38}, {"ligand": "tBu", "count": 1, "distances_Å": {"Al–C": 1.984}, "bond_order": 0.74, "relaxed_force_constant_N_per_m": 203, "ligand's_intrinsic_charge_e": -0.37}], "angles_degrees": {"C–Al–C": [119, 122]}, "centre's_charge_e": {"intrinsic": 1.14, "Bader": 2.28}, "dipole_moment_D": 0.26, "highest_filled_level_eV": -6.57, "orbital_gap_eV": 6.04, "zero_point_energy_kJ_per_mol": 500.9, "entropy_at_298_K_J_per_mol_K": 446, "strongest_harmonic_infrared_bands_[cm⁻¹,km/mol]": [[696, 103], [739, 158], [2990, 173], [3066, 68], [3098, 81]], "atoms_Å": "Al 0.000 0.000 0.000; C 0.899 1.331 1.121; H 0.695 2.348 0.771; H 1.983 1.203 1.162; H 0.523 1.285 2.149; C 0.959 -1.509 -0.798; H 0.616 -2.457 -0.369; H 0.765 -1.578 -1.873; H 2.040 -1.457 -0.656; C -1.990 1.025 -1.708; C -1.930 0.225 -0.403; C -2.623 -1.117 -0.617; C -2.653 1.007 0.689; H -1.502 0.504 -2.538; H -1.525 2.012 -1.613; H -3.034 1.194 -2.008; H -2.137 -1.711 -1.396; H -2.639 -1.723 0.294; H -3.668 -0.970 -0.924; H -2.667 0.468 1.641; H -2.190 1.981 0.872; H -3.699 1.192 0.407"}}, {"species": "AlHMe2", "name": "hydridodimethylaluminium (DMAH)", "formula": "C2H7Al", "spin": "singlet", "starts_relaxed": {"by the learned potential": 16, "by DFT, until clearly higher": 1}, "in_PBE0-D3(BJ)": {"bonds_to_the_centre": [{"ligand": "H", "count": 1, "distances_Å": {"Al–H": 1.593}, "bond_order": 0.9, "relaxed_force_constant_N_per_m": 203, "ligand's_intrinsic_charge_e": -0.25}, {"ligand": "Me", "count": 2, "distances_Å": {"Al–C": 1.953}, "bond_order": 0.84, "relaxed_force_constant_N_per_m": 229, "ligand's_intrinsic_charge_e": -0.39}], "angles_degrees": {"C–Al–C": [121], "C–Al–H": [119, 120]}, "centre's_charge_e": {"intrinsic": 1.03, "Bader": 2.27}, "dipole_moment_D": 0.67, "highest_filled_level_eV": -7.76, "orbital_gap_eV": 6.87, "zero_point_energy_kJ_per_mol": 201.6, "entropy_at_298_K_J_per_mol_K": 316, "strongest_harmonic_infrared_bands_[cm⁻¹,km/mol]": [[710, 130], [740, 80], [776, 264], [1216, 54], [1884, 245]], "atoms_Å": "Al 0.000 0.000 0.000; H -1.112 -0.915 -0.681; C -0.494 1.126 1.518; H -1.527 1.475 1.458; H 0.158 1.996 1.629; H -0.413 0.551 2.447; C 1.837 -0.031 -0.665; H 2.546 -0.225 0.146; H 2.001 -0.779 -1.443; H 2.112 0.944 -1.080"}}, {"species": "Me2C=CH2", "name": "isobutene", "formula": "C4H8", "smiles": "C=C(C)C", "spin": "singlet"}], "run_times": ["search over shapes, conformers and spins, with the learned potential OrbMol-v2, 3 runs (10 to 22 atoms): 14 to 65 s each on 4 vCPUs (AMD EPYC, Intel Xeon).", "PBE0-D3(BJ) relaxations and vibrations, in our DFT code (22 atoms): 245 s on 8 vCPUs (AMD EPYC).", "single points in four functionals, with PBE0's charges and bond orders, in our DFT code, 2 runs (22 atoms): 115 to 132 s each on 8 vCPUs (AMD EPYC).", "PBE0-D3(BJ) relaxations and vibrations, in our DFT code, 2 runs (10 to 12 atoms): 16 to 19 s each on 4 vCPUs (AMD EPYC).", "single points in four functionals, with PBE0's charges and bond orders, in our DFT code, 2 runs (10 to 12 atoms): 32 to 53 s each on 4 vCPUs (AMD EPYC).", "CCSD(T) in a triple-zeta basis, and MP2 in a quadruple-zeta one, in our DFT code, 2 runs (22 atoms): 327 to 360 s each on 16 vCPUs (AMD EPYC).", "CCSD(T) in a triple-zeta basis, and MP2 in a quadruple-zeta one, in our DFT code, 2 runs (10 to 12 atoms): 8 to 16 s each on 8 vCPUs (AMD EPYC).", "search for the saddle point, with the learned potential OrbMol-v2 (22 atoms): 231 s on 4 vCPUs (AMD EPYC).", "PBE0-D3(BJ) saddle search and vibrations, in our DFT code (22 atoms): 109 s on 8 vCPUs (AMD EPYC)."]}